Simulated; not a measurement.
{"formula": "Rb2VSe5", "space_group": "C2", "property": "band gap", "method": {"name": "HSE06, without phonons or spin–orbit coupling", "program": "dft", "known_error": "In our tests on 44 magnetic insulators of 3d metals, HSE06 missed the measured gap, mostly an edge of absorption, by 0.7 eV on average, and was usually too wide."}, "notes": ["Whether the gap is direct is judged in the zone of the magnetic cell, which is twice as large as the crystal's primitive cell and folds its bands.", "HSE06 can open a false gap in a magnetic chalcogenide, pnictide or intermetallic compound of V, Cr, Fe, Co or Ni that is really a metal, or make a real gap far too wide: in one of our tests three times the measured one.", "The remaining notes are on the crystal's structure and ground state.", "r²SCAN+rVV10 can choose the wrong magnetic order, or give one to a crystal that really has none."], "structure": {"cell": {"a": 15.102, "b": 6.851, "c": 5.193, "beta": 107.16}, "sites": [["Rb", "4c", 0.1551, 0, 0.6459], ["V", "2a", 0, 0.3849, 0], ["Se", "2a", 0, 0.0559, 0], ["Se", "4c", 0.1155, 0.5497, 0.3653], ["Se", "4c", 0.1328, 0.471, 0.8332]], "relaxed_in": "r²SCAN+rVV10", "starting_structure": "a calculated one from the Alexandria database"}, "values": {"band_gap_eV": 1.38, "gap_type": "indirect", "least_direct_gap_eV": 1.44}, "ground_state": {"method": "r²SCAN+rVV10", "program": "dft", "energy_above_hull_meV_per_atom": 56, "band_gap_eV": 0.83, "magnetic_order": "antiferromagnetic"}, "run_times": {"this_property": ["HSE06 single point with band energies (16 atoms, 15 k-points, bands at 8 k-points, spin-polarised): 1.9 min on 16 vCPUs (Intel Xeon)."]}}